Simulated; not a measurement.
{"formula": "LiGeBO4", "space_group": "I-4", "property": "point defect", "of": {"defect": "Al on Ge's site"}, "method": {"name": "r²SCAN supercell at one k-point, searched from several starting structures in PBEsol, relaxed in VASP, given its energies by single points in our DFT code, corrected for its size, and set against HSE06's band edges", "program": "VASP 6.6.1 for the supercells' structures, with our DFT code for their energies, our DFT code for the band edges and the permittivity, and pydefect 0.10.1 for the correction", "known_error": "Twenty-four acceptors' levels were 0.26 eV from measured ones on average, and mostly too deep, and localised holes were up to 0.8 eV too deep; formation energies were 0.5 eV off for Schottky and Frenkel pairs, nearly all in halides, and a like calculation of neutral oxygen vacancies was 0.8 eV off. All those tests but the oxygen vacancies' had VASP's energies for the supercells, and not our DFT code's. The cells weren't relaxed again in our DFT code, which would usually change the energies only slightly. A capture's relaxation and emission peak are more sensitive to that."}, "notes": ["Charges from +3 to −1 were calculated, in a supercell of 91 atoms whose images lie 10.1 Å apart. There, at one mean-value k-point, away from Γ, VASP relaxed 20 defect structures with PBEsol, and then, with r²SCAN, the best at each charge that the defect held. A relaxation stops, often at its first step in the second functional, once it is predicted to gain under 4 meV more in the first or 8 meV in the second, and that gain is counted. One that runs out of steps may have up to 50 meV left. The size correction (after Kumagai and Oba) uses a static permittivity of 6.0 to 6.9 by axis.", "Each charge's spin was chosen at a k-point that splits degenerate levels, and in PBEsol unless another came close there, so a higher one may be the true one. Only the nearest neighbours are listed, so longer bonds may be left out. HSE06 often makes so wide a gap too narrow, by a few tenths of an eV or, in the widest, by over 2 eV, so levels may lie further from one edge or both than is given, and one just inside the true gap may be missed. The edges' error also passes into the formation energies of charged states, and of those with a shallow or localised carrier.", "The remaining notes are on the crystal's structure and ground state.", "The gap in r²SCAN is typically 20 to 30% too narrow, by our tests."], "caution": "Some of these results are doubtful; see the notes after them.", "values": {"host_band_gap_eV": 6.79, "stable_charges": [0, -1], "further_charges_may_be_stable": true, "transition_levels": [{"charges": "0/-1", "above_valence_band_eV": 2.28, "below_conduction_band_eV": 4.5, "kind": "hole localised at the defect"}], "formation_energy_with_fermi_level_at_valence_band_top_eV": {"0": 1.68, "-1": 3.96}, "formation_energy_with_fermi_level_in_mid_gap_eV": 0.57, "growth_for_these_energies": {"favours_the_defect": "most", "chemical_potentials_from_elements_at_0_K_eV": {"Al": -6.69, "Ge": -3.36}, "in_equilibrium_with": ["O₂ gas at 1000 K and 1 bar", "solid LiBO₂ from the Materials Project", "solid Li₃B₇O₁₂ from the Materials Project", "solid LiAlGeO₄ from the Materials Project"]}, "unpaired_electrons": {"0": 1, "-1": 0}, "capture_of_a_carrier": {"charge_before": 0, "captures": "electron", "zero_phonon_line_eV": 4.5, "relaxation_energy_eV": 1.42, "mean_phonon_energy_meV": 92, "huang_rhys_factor": 15.3, "classical_barrier_to_nonradiative_capture_eV": 1.68, "emission_peak_if_radiative_eV": 3.09, "emission_width_at_300_K_eV": 0.88}}, "structure": {"cell": {"a": 4.496, "c": 6.909}, "sites": [["Li", "2a", 0, 0, 0], ["Ge", "2b", 0, 0, 0.5], ["B", "2c", 0, 0.5, 0.25], ["O", "8g", 0.1706, 0.287, 0.3679]], "relaxed_in": "r²SCAN", "starting_structure": "a measured one from the Crystallography Open Database"}, "ground_state": {"method": "r²SCAN", "program": "our DFT code", "energy_above_hull_meV_per_atom": 0, "magnetic_order": "none"}, "notes_on_the_results": {"notes": ["Aligned by the mean electrostatic potential, HSE06's valence-band top lies 0.88 eV below r²SCAN's, and its conduction-band bottom 0.38 eV above r²SCAN's, whose gap is 5.52 eV with the supercell's settings. Unless it is said below, a deep level stays put while those edges move, so its depth changes by that edge's shift.", "The formation energies and levels are from single points in our DFT code with r²SCAN, at the same k-point, on the structures that VASP relaxed: the perfect cell's and the defect's at charges of +3, +2, +1, 0 and −1, and also as the trapped hole distorts it. The elements' energies are our DFT code's too, as the chemical potentials are. The structures, the spins, the orbitals that decide which states count and the relaxation that follows a capture are VASP's. So are r²SCAN's own gap and band edges above, and the energy by which the perfect crystal traps a carrier, which therefore compares only roughly with the energies here.", "At the level (0/−1) the hole is localised on a single O (one with 1 Al, 1 B and 1 Li neighbours). Its energy is taken from the orbital that it empties, in the distorted cell with that orbital filled, since r²SCAN would spread it out, and moves with the valence-band top from r²SCAN to HSE06.", "At a charge of −1, it has 4 O at 1.75 Å, where Ge had 4 O at 1.76 Å. At a charge of +2, with three unpaired electrons and 82% of the atoms' spin on eight O, it has 4 O at 1.77 Å, where Ge had 4 O at 1.76 Å. At a charge of 0 the defect has the localised hole. 71% of its orbital is on one O, with 21% on another O nearby. The first O's bond to B, of 1.42 Å, lengthens by 0.07 Å, its bond to Al, of 1.75 Å, lengthens by 0.12 Å, and its bond to Li, of 1.92 Å, lengthens by 0.11 Å.", "At a charge of 0 the defect can capture an electron from the conduction-band bottom, which frees 4.50 eV. The atoms then move, by 1.7 amu^½ Å in mass-weighted distance, and give 1.42 eV to phonons, so the emission peaks at 3.09 eV. Of that relaxation, 0.37 eV is the correction for the cell's size, mostly for the ions' polarisation beyond it. The motion and its forces are only those within the cell. By the forces that set off that motion, the phonons' mean energy is 92 meV, and so the Huang–Rhys factor is 15. That makes the band 0.85 eV wide at half its height in the cold, and 0.88 eV at 300 K. The two states' parabolas cross 1.7 eV up, which is the classical barrier to capture without light. Any error in HSE06's gap passes into these energies. Stiff modes rule the phonons' mean energy, so the Huang–Rhys factor is a lower bound. The electron is taken from its band's edge, though by this method it first traps itself in this crystal, by 0.52 eV, which would lower the zero-phonon line by as much. In our tests in GaN, this method's emission peaks were 0.15 to 0.9 eV too low.", "At a charge of +2, but for the move of the valence-band top to HSE06's, holes are bound hardly more deeply than in the perfect crystal, if at all, and may lie on the host. So that charge isn't counted. By this method a hole also traps itself in the perfect crystal, by 1.03 eV, so no more than the rest of its depth binds it to the defect. Whether a charge more positive than 0 is stable isn't known, since that turns on an energy that this method can't give.", "These numbers aren't settled, and are only for information. Counted from the valence-band top, the runs put the level (+2/0) at 0.20 eV.", "O₂ is taken as no richer than at 1000 K and 1 bar, and all else is at 0 K. With the Fermi level less than 2.82 eV below the conduction-band bottom its energy is below zero, so it would form until it had pushed the Fermi level back.", "At one or more charges, the potentials at the distant atoms, on which the correction for the supercell's size is aligned, disagree among themselves. So that correction is unusually uncertain there, and the values that it's likeliest to spoil aren't given."]}, "run_times": {"this_property": ["Our DFT code, r²SCAN single point (7 atoms, 5×5×5 k-mesh): 3 s on 4 vCPUs (AMD EPYC 9R45).", "Our DFT code, HSE06 single point with band energies (7 atoms, 75 k-points, bands at 3 k-points): 15 s on 16 vCPUs (AMD EPYC).", "Our DFT code, r²SCAN single point with band energies (7 atoms, 245 k-points, bands at 4 k-points): 6 s on 4 vCPUs (AMD EPYC).", "Our DFT code, r²SCAN DFPT Γ-point phonons, permittivity and Born charges with their ground state (7 atoms, 5×5×5 k-mesh, further k-points of its own for the field's response): 13 s on 4 vCPUs (AMD EPYC 9R45).", "pydefect, finite-size charge corrections, 28 runs: 2 to 3 s each on 4 vCPUs (Intel Xeon), summing to 57 s.", "Our DFT code, r²SCAN single point, 7 runs (91 atoms, 1 k-point): from 26 s (charged cell) to 58 s (spin-polarised) on 4 vCPUs (Intel Xeon), summing to 5.7 min.", "Our DFT code, r²SCAN single point with band energies (7 atoms, 245 k-points, bands at 23 k-points): 9 s on 4 vCPUs (Intel Xeon).", "Its runs, timed or not, include those on the perfect crystal, and any on an element, but not those behind its hull of competing phases."]}}